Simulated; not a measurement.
{"material": "amorphous Ta₇₀Si₃₀ oxide", "family": "optical oxide films and glasses", "design": {"base": "Ta", "second": "Si", "second_percent": 30, "third": null, "third_percent": 0, "fourth": null, "fourth_percent": 0}, "nominal_atomic_percent": {"O": 70.15, "Si": 8.96, "Ta": 20.9}, "method": "One cell of this glass, which learned potentials quenched from the melt and DFT then relaxed. One cell's values scatter about the glass's. Springs kept the hot anions from pairing. So fast a quench leaves more disorder than a real glass has, and the composition may really crystallise or unmix. VASP then calculated the cells in r²SCAN+rVV10 at one k-point, without spin. A cell counts as relaxed if no force is over 0.15 eV/Å. A learned potential proposes how the ions follow a strain or a field, and directions in which it slides are pinned. That can leave one cell's modulus a fifth too high. The moduli are Voigt's averages, an upper bound. Neighbours are counted within 1.32 times the cation's usual distance to its three nearest anions, and their means are over the cations. The mean bond length averages each kind of bond's median. The formation energy is from the elements' crystals and molecules, whose runs had their own cutoff and k-meshes, with no correction. The electrons' responses are plain r²SCAN's. The spectrum is of independent electrons on a finer mesh, with the empty bands raised by HSE06's shift. Tauc's line is fitted where α is 30,000 to 200,000 per cm, and no gap is given where it ends well below the cells' lowest transitions. The index is at 633 nm, from ε∞ in a finite field, with that spectrum's dispersion.", "check_against_measurements": {"summary": "Against measurements on dense films and bulk glasses of oxides and oxynitrides, this method's mean error, and its root-mean-square error in a change, were: density 1% low and 5% (45 cases); Young's modulus 18% low and 21% (29 cases); index 1% high and 3% (34 cases); dielectric constant κ 3% low and 37% (76 cases); Tauc gap 13% low and 23% (31 cases, and 1 with no value). Over amorphous materials of all sorts, they were 1% high and 2% for 50 bond lengths, and 1% high and 13% for 53 coordination numbers. No formation energy or thermal conductivity was compared.", "properties": {"density": {"bar": "met", "least_change_taken_as_resolved": "12%"}, "Young's modulus": {"bar": "missed, with an error in a change of 21% (23% among films), against a bar of 11% and 64% for predicting no change", "least_change_taken_as_resolved": "26%"}, "refractive index": {"bar": "missed, with an error in a change of 4.1% among films, against a bar of 3.5% and 19% for predicting no change", "least_change_taken_as_resolved": "7%"}, "dielectric constant κ": {"bar": "missed, with an error in a change of 37% (45% among films), against a bar of 15% and 90% for predicting no change", "least_change_taken_as_resolved": "57%"}, "Tauc gap": {"bar": "missed, with an error in a change of 23%, against a bar of 9% and 39% for predicting no change", "least_change_taken_as_resolved": "26%"}, "mean bond length": {"bar": "missed, with an error in a change of 2.7% among films, against a bar of 2% and 22% for predicting no change", "least_change_taken_as_resolved": "4%"}, "mean coordination number": {"bar": "missed, with an error in a change of 13% (15% among films), against a bar of 10% and 69% for predicting no change", "least_change_taken_as_resolved": "17%"}}}, "atoms_in_the_cell": {"O": 68, "Si": 9, "Ta": 20}, "density_g_per_cm3": 6.2, "youngs_modulus_gpa": 76.67, "mean_coordination": 5.241, "mean_bond_length_angstrom": 1.874, "formation_energy_ev_per_atom": -2.994, "bulk_modulus_gpa": 54.8, "shear_modulus_gpa": 30.261, "failures": [], "structure_from_the_learned_potential": {"cubic_cell_side_angstrom": 11.029, "positions_angstrom": {"O": [[4.036, 9.623, 0.335], [5.181, 2.967, 10.707], [8.526, 4.233, 0.668], [5.318, 1.959, 8.244], [10.626, 3.384, 7.971], [7.07, 9.923, 0.43], [2.028, 6.262, 3.36], [8.612, 8.238, 5.153], [6.535, 10.747, 8.835], [4.854, 5.703, 4.18], [9.018, 1.357, 1.684], [3.045, 2.997, 9.239], [4.239, 8.007, 2.452], [2.739, 5.609, 5.571], [8.874, 6.055, 7.939], [6.865, 7.606, 1.807], [9.435, 7.19, 1.97], [4.362, 10.171, 6.041], [4.372, 3.379, 5.171], [6.796, 6.308, 6.333], [4.6, 3.444, 2.62], [0.54, 1.809, 9.952], [7.031, 10.271, 6.321], [4.184, 5.616, 7.427], [1.201, 1.124, 5.335], [3.077, 0.973, 7.07], [1.73, 5.289, 8.328], [5.635, 10.14, 2.821], [8.272, 1.506, 7.684], [2.087, 3.296, 4.075], [9.758, 9.162, 9.955], [10.665, 8.246, 7.504], [2.248, 3.426, 6.868], [7.581, 3.894, 7.389], [3.916, 5.503, 10.377], [5.607, 7.872, 10.481], [0.527, 8.564, 3.336], [4.072, 0.979, 4.255], [10.803, 10.695, 0.921], [6.453, 1.743, 5.545], [10.766, 0.59, 3.375], [8.492, 6.818, 10.521], [1.861, 9.593, 6.833], [2.97, 7.464, 9.256], [0.205, 6.84, 9.833], [10.953, 10.791, 8.13], [5.274, 7.898, 7.457], [1.702, 10.275, 10.19], [10.279, 6.333, 4.233], [7.962, 8.57, 8.249], [3.778, 9.973, 8.633], [9.3, 4.335, 5.501], [1.158, 4.495, 10.613], [10.135, 3.655, 3.164], [8.191, 5.101, 3.068], [5.814, 8.239, 4.956], [3.036, 4.939, 1.655], [6.177, 5.323, 1.101], [1.927, 7.482, 0.887], [9.001, 0.491, 10.022], [6.381, 5.726, 8.885], [9.723, 1.682, 5.565], [7.018, 2.577, 2.982], [9.088, 9.783, 2.78], [3.829, 0.86, 10.316], [10.593, 10.147, 5.611], [2.744, 9.834, 3.326], [3.392, 7.983, 4.901]], "Si": [[4.386, 2.14, 9.548], [9.866, 0.036, 2.163], [9.531, 4.948, 4.029], [7.371, 5.469, 7.631], [2.704, 4.995, 7.066], [10.758, 0.608, 4.96], [3.228, 10.383, 7.177], [3.318, 10.371, 10.146], [0.252, 9.658, 7.026]], "Ta": [[1.22, 3.4, 9.146], [5.436, 2.29, 4.057], [9.217, 3.017, 6.843], [6.614, 0.885, 7.296], [2.749, 2.102, 5.529], [9.781, 8.119, 3.555], [10.958, 11.02, 10.061], [4.673, 4.398, 0.793], [7.997, 6.201, 1.171], [4.37, 9.632, 4.188], [2.278, 7.96, 2.705], [4.894, 6.943, 9.087], [7.933, 10.024, 9.837], [5.584, 8.91, 1.285], [3.198, 4.731, 3.609], [4.605, 6.751, 5.697], [9.667, 7.444, 8.98], [7.211, 8.417, 6.358], [8.612, 3.139, 2.143], [1.953, 6.363, 10.371]]}}, "structure_relaxed_by_dft": {"cubic_cell_side_angstrom": 10.993, "positions_angstrom": {"O": [[4.01, 9.595, 0.367], [5.2, 2.938, 10.685], [8.527, 4.26, 0.642], [5.302, 1.933, 8.214], [10.597, 3.341, 7.915], [7.053, 9.941, 0.471], [2.003, 6.281, 3.352], [8.585, 8.153, 5.142], [6.506, 10.669, 8.799], [4.819, 5.685, 4.121], [8.971, 1.356, 1.68], [3.066, 3.029, 9.216], [4.245, 8.02, 2.494], [2.722, 5.592, 5.542], [8.834, 5.989, 7.919], [6.846, 7.597, 1.821], [9.432, 7.191, 1.94], [4.393, 10.16, 6.059], [4.36, 3.391, 5.183], [6.757, 6.243, 6.297], [4.533, 3.416, 2.6], [0.566, 1.772, 9.891], [7.048, 10.216, 6.277], [4.15, 5.616, 7.409], [1.165, 1.132, 5.37], [3.042, 0.97, 7.087], [1.694, 5.305, 8.303], [5.628, 10.165, 2.83], [8.248, 1.461, 7.673], [2.067, 3.284, 4.079], [9.743, 9.128, 9.896], [10.658, 8.175, 7.456], [2.231, 3.423, 6.871], [7.513, 3.833, 7.347], [3.922, 5.496, 10.333], [5.619, 7.894, 10.442], [0.529, 8.584, 3.302], [4.032, 1.003, 4.273], [10.752, 10.645, 0.908], [6.443, 1.721, 5.517], [10.753, 0.587, 3.347], [8.448, 6.842, 10.479], [1.875, 9.544, 6.797], [2.958, 7.454, 9.239], [0.201, 6.815, 9.839], [10.906, 10.741, 8.071], [5.278, 7.872, 7.422], [1.685, 10.195, 10.139], [10.307, 6.323, 4.206], [7.951, 8.512, 8.211], [3.783, 9.91, 8.62], [9.258, 4.33, 5.479], [1.15, 4.467, 10.577], [10.13, 3.653, 3.148], [8.197, 5.131, 3.05], [5.799, 8.196, 4.925], [3.002, 4.955, 1.622], [6.157, 5.302, 1.108], [1.947, 7.491, 0.889], [8.954, 0.478, 9.972], [6.342, 5.688, 8.862], [9.624, 1.641, 5.506], [6.999, 2.663, 2.996], [9.029, 9.766, 2.791], [3.786, 0.858, 10.275], [10.561, 10.08, 5.562], [2.744, 9.839, 3.364], [3.377, 7.973, 4.934]], "Si": [[4.38, 2.133, 9.523], [9.823, 0.038, 2.153], [9.533, 4.946, 4.017], [7.324, 5.412, 7.607], [2.667, 5.0, 7.046], [10.708, 0.595, 4.933], [3.228, 10.344, 7.173], [3.298, 10.323, 10.123], [0.262, 9.601, 6.981]], "Ta": [[1.221, 3.379, 9.093], [5.416, 2.314, 4.051], [9.169, 2.982, 6.803], [6.588, 0.85, 7.26], [2.736, 2.085, 5.523], [9.754, 8.103, 3.543], [10.918, 10.955, 10.007], [4.654, 4.37, 0.792], [7.979, 6.191, 1.169], [4.385, 9.614, 4.199], [2.274, 7.983, 2.705], [4.875, 6.936, 9.067], [7.9, 9.961, 9.819], [5.581, 8.912, 1.301], [3.154, 4.737, 3.585], [4.592, 6.709, 5.673], [9.648, 7.395, 8.933], [7.186, 8.36, 6.347], [8.602, 3.15, 2.118], [1.957, 6.329, 10.364]]}}, "run_times": ["melt and quench on the learned potential PET-MAD-S 1.6 (with VASP's single points, to correct its pressure), 6 runs (97 to 104 atoms): 3,472 to 9,896 s each on 4 vCPUs (AMD EPYC, Intel Xeon).", "r²SCAN+rVV10 relaxation in VASP, 6 runs (97 to 104 atoms): 358 to 1,567 s each on 16 vCPUs (AMD EPYC, Intel Xeon).", "r²SCAN response to a field in VASP, 4 runs (97 to 104 atoms): 1,051 to 2,190 s each on 16 vCPUs (AMD EPYC, Intel Xeon).", "r²SCAN+rVV10 force constants in VASP, 4 runs (97 to 104 atoms): 656 to 841 s each on 16 vCPUs (AMD EPYC, Intel Xeon).", "r²SCAN+rVV10 elastic constants in VASP, 6 runs (97 to 104 atoms): 760 to 1,418 s each on 16 vCPUs (AMD EPYC, Intel Xeon).", "HSE06 levels in VASP, 4 runs (97 to 104 atoms): 183 to 288 s each on 16 vCPUs (AMD EPYC, Intel Xeon).", "r²SCAN optical spectrum in VASP, 4 runs (97 to 104 atoms): 427 to 1,349 s each on 16 vCPUs (AMD EPYC, Intel Xeon)."]}